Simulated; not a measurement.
{"formula": "UAu2", "space_group": "P6/mmm", "property": "plasma frequency and Fermi velocity", "method": {"name": "r²SCAN", "program": "The DFT code and BoltzTraP2 26.3.1", "known_error": "In our tests on 28 metals, its plasma frequencies missed the measured ones by 13% in the median and were mostly too high, most of all in the magnets Fe and FeSn, at 1.7 and 2.6 times the measured."}, "notes": ["BoltzTraP2 interpolated the bands from 693 irreducible k-points. The sums over the Fermi surface are at 300 K, without spin–orbit coupling, averaged over magnetic domains. The plasma frequency is Drude's, unscreened. All electrons are taken to have one mean free path λ, which isn't calculated. Correlations that make electrons heavier are left out.", "In reality an actinide's 5f bands are much changed by spin–orbit coupling and by correlation, which are left out, so these figures are only a rough guide wherever those bands reach the Fermi level.", "These are the figures of the magnetic order that is given, and can change much with that order.", "The remaining notes are on the crystal's structure and ground state.", "A measured crystal that otherwise matches it is reported with a distortion to a lower symmetry, which the calculated one lacks.", "A partly filled 5f shell has several states in r²SCAN, and a calculation can end in one that is up to 0.1 eV per atom above the lowest, with another gap and another ranking of the magnetic orders. In our tests, r²SCAN's volumes for metals with moments on uranium ran from 4% too small to 7% too large.", "DFT can miss strong correlation in the 5f bands of uranium, so the real states at the Fermi level may be quite different.", "r²SCAN can give a metal moments that are too large, or that the real one lacks, and can choose the wrong order."], "caution": "The crystal's structure or ground state is in some doubt; see the notes after the results.", "structure": {"cell": {"a": 4.795, "c": 3.152}, "sites": [["U", "1a", 0, 0, 0], ["Au", "2d", "1/3", "2/3", 0.5]], "relaxed_in": "r²SCAN", "starting_structure": "a measured one from the Crystallography Open Database"}, "values": {"plasma_frequency_eV": 2.76, "rms_fermi_velocity_1e5_m_per_s": 3.98, "resistivity_times_mean_free_path_1e-16_ohm_m2": 31.3, "lowest_plasma_frequency_eV": 2.36, "highest_plasma_frequency_eV": 3.43, "resistivity_times_mean_free_path_along_best_axis_1e-16_ohm_m2": 20.7, "resistivity_times_mean_free_path_along_worst_axis_1e-16_ohm_m2": 42.0}, "ground_state": {"method": "r²SCAN", "program": "dft", "energy_above_hull_meV_per_atom": 0, "magnetic_order": "antiferromagnetic"}, "notes_on_the_results": {"notes": ["The plasma frequency is 2.36 eV in the ab plane and 3.43 along c, with a root mean square of 2.76. On their own k-mesh, these sums have 0.38 states per eV and atom at the Fermi level.", "The resistivity times λ is 42.0 × 10⁻¹⁶ Ω m² in the ab plane and 20.7 along c, with a harmonic mean of 31.3.", "The remaining notes are on the crystal's structure and ground state.", "The crystal's relaxation began in space group P-3m1 with 3 atoms in the primitive cell, and ended within 0.03 Å of the higher symmetry of space group P6/mmm.", "The ground state's moments on uranium are the spins alone, without the orbital moments that spin–orbit coupling brings. The real moments on uranium, and their order, may be quite different, and in many such metals they vanish.", "In its magnetic order, a distortion strains the crystal by up to 0.3%, which is averaged out in the structure that is given."]}, "run_times": {"this_property": ["r²SCAN single point with band energies, 5 runs (6 atoms, 640 k-points, spin-polarised): from 14 s (bands at 112 k-points) to 29 s (bands at 693 k-points) on 16 vCPUs (AMD EPYC), summing to 1.7 min.", "BoltzTraP2, band interpolation and Boltzmann transport, 3 runs (6 atoms, 16 bands): from 7 s (112 irreducible k-points) to 12 s (693 irreducible k-points) on 4 vCPUs (AMD EPYC), summing to 30 s.", "Together these used 30 vCPU-minutes."]}}